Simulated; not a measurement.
{"formula": "Cs6HgBr5", "space_group": "C2/m", "property": "effective masses", "method": {"name": "r²SCAN+rVV10 without spin–orbit coupling or phonons, as the bare bands' conductivity masses, averaged over each edge's carriers at 300 K", "program": "The DFT code and BoltzTraP2 26.3.1", "known_error": "We have no test on magnets or on bands as narrow as its holes', whose masses depend strongly on the functional, and whose real carriers often hop as small polarons."}, "notes": ["A carrier's mass is the harmonic mean over directions.", "The distance to the next band is the least at one k-point, among the states within 0.1 eV of the edge.", "Spin–orbit coupling on its heavy atoms can change the masses markedly.", "The moments are held in their order, which a real crystal may have lost at 300 K. Another order, even of nearly the same energy, can halve or double a heavy mass.", "Values are capped at 50 mₑ. A heavier mass is only rough, and the interpolation's noise can make it far too light.", "The remaining notes are on the crystal's structure and ground state.", "r²SCAN+rVV10 can choose the wrong magnetic order, or give one to a crystal that really has none."], "caution": "Some of these results are doubtful; see the notes after them.", "values": {"electron_mass_mₑ": 2.6, "electron_masses_by_direction_mₑ": {"at 13° from a": 2.0, "along b": 2.6, "at 13° from the normal to the ab plane": 3.8}, "electron_density_of_states_mass_mₑ": 2.5, "effective_density_of_conduction_states_at_300_K_per_cm3": 1e+20, "distance_to_the_next_conduction_band_of_its_spin_eV": 0.0, "hole_mass_mₑ": 13, "hole_masses_by_direction_mₑ": {"along a": 5.2, "along b": 30, "normal to the ab plane": "over 50"}, "hole_density_of_states_mass_mₑ": 8.1, "effective_density_of_valence_states_at_300_K_per_cm3": 5.8e+20, "distance_to_the_next_valence_band_of_its_spin_eV": "over 3"}, "structure": {"cell": {"a": 9.281, "b": 15.047, "c": 8.763, "beta": 108}, "sites": [["Cs", "4i", 0.2708, 0, 0.7558], ["Cs", "8j", 0.2358, 0.3277, 0.7377], ["Hg", "2a", 0, 0, 0], ["Br", "2d", 0, 0.5, 0.5], ["Br", "4g", 0, 0.3219, 0], ["Br", "4h", 0, 0.1558, 0.5]], "relaxed_in": "r²SCAN+rVV10", "starting_structure": "a calculated one from the Alexandria database"}, "ground_state": {"method": "r²SCAN+rVV10", "program": "dft", "energy_above_hull_meV_per_atom": 111, "magnetic_order": "antiferromagnetic"}, "notes_on_the_results": {"notes": ["Holes: 5.24 mₑ along a, 30.2 along b and 700 normal to the ab plane, with a harmonic mean of 13.3. Their density-of-states mass, with all bands and valleys, is 8.09 mₑ. At the edge's own wavevector, the next band of its spin lies 4.31 eV lower. Among the states within 0.1 eV of the edge, that vertical distance falls to about 4.23 eV.", "The gap of these bands, 0.33 eV, is well under HSE06's, 0.65, so their edges may be other states than the real ones, or have other shapes.", "The magnetic cell is twice as large as the crystal's primitive cell. That folds the bands, so the next band can be the same one, brought from another wavevector.", "The remaining notes are on the crystal's structure and ground state.", "In r²SCAN+rVV10, a gap as narrow as this crystal's is often half the real one, or less."]}, "run_times": {"this_property": ["r²SCAN+rVV10 single point with band energies, 7 runs (24 atoms, 50 k-points, spin-polarised): from 20 s (bands at 1 k-point) to 7.2 min (bands at 320 k-points) on 16 vCPUs, summing to 22 min.", "BoltzTraP2, band interpolation and Boltzmann transport (24 atoms, 10 bands, 361 irreducible k-points): 5 s on 4 vCPUs (AMD EPYC).", "Together these used 5.9 vCPU-hours."]}}